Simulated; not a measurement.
{"formula": "CoZn", "space_group": "Pmma", "property": "plasma frequency and Fermi velocity", "method": {"name": "r²SCAN", "program": "The DFT code and BoltzTraP2 26.3.1", "known_error": "In our tests on 28 metals, its plasma frequencies missed the measured ones by 13% in the median and were mostly too high, most of all in the magnets Fe and FeSn, at 1.7 and 2.6 times the measured."}, "notes": ["BoltzTraP2 interpolated the bands from 2358 irreducible k-points. The sums over the Fermi surface are at 300 K, without spin–orbit coupling. The plasma frequency is Drude's, unscreened. All electrons are taken to have one mean free path λ, which isn't calculated. Correlations that make electrons heavier are left out.", "These are the figures of the magnetic order that is given, and can change much with that order.", "The remaining notes are on the crystal's structure and ground state.", "r²SCAN puts the magnetic metals Cr, Fe and Co too low in energy beside many of their compounds, so one that has been made can seem unstable, most of all where that element is among its competing phases.", "r²SCAN can give a metal moments that are too large, or that the real one lacks, and can choose the wrong order."], "caution": "The crystal's structure or ground state is in some doubt; see the notes after the results.", "structure": {"cell": {"a": 4.205, "b": 2.514, "c": 4.544}, "sites": [["Co", "2e", 0.25, 0, 0.1442], ["Zn", "2f", 0.25, 0.5, 0.6568]], "relaxed_in": "r²SCAN", "starting_structure": "a calculated one from the Open Quantum Materials Database"}, "values": {"plasma_frequency_eV": 3.63, "rms_fermi_velocity_1e5_m_per_s": 2.95, "resistivity_times_mean_free_path_1e-16_ohm_m2": 12.8, "lowest_plasma_frequency_eV": 3.3, "highest_plasma_frequency_eV": 4.08, "resistivity_times_mean_free_path_along_best_axis_1e-16_ohm_m2": 10.3, "resistivity_times_mean_free_path_along_worst_axis_1e-16_ohm_m2": 18.7}, "ground_state": {"method": "r²SCAN", "program": "dft", "energy_above_hull_meV_per_atom": 89, "magnetic_order": "antiferromagnetic"}, "notes_on_the_results": {"notes": ["The plasma frequency is 4.08 eV along a, 3.46 along b and 3.30 along c, with a root mean square of 3.63. On their own k-mesh, these sums have 0.69 states per eV and atom at the Fermi level.", "The resistivity times λ is 10.3 × 10⁻¹⁶ Ω m² along a, 11.9 along b and 18.7 along c, with a harmonic mean of 12.8.", "The remaining notes are on the crystal's structure and ground state.", "Another structure of this formula, one from Alexandria in space group P4/nmm, lies 28 meV per atom below the crystal."]}, "run_times": {"this_property": ["r²SCAN single point with band energies, 10 runs (8 atoms, 936 k-points, spin-polarised): from 8 s (bands at 150 k-points) to 43 s (bands at 786 k-points) on 16 vCPUs, summing to 4.2 min.", "BoltzTraP2, band interpolation and Boltzmann transport, 4 runs (8 atoms): from 6 s (16 bands, 150 irreducible k-points) to 61 s (16 bands, 2,358 irreducible k-points) on 4 vCPUs (AMD EPYC), summing to 87 s.", "Together these used 74 vCPU-minutes."]}}